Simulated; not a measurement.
{"formula": "Ti12In3Sn", "space_group": "Pmmm", "property": "magnetic moments under pressure", "method": {"name": "r²SCAN, from cells of slightly less and more volume with the shape and atoms relaxed, at 0 K", "program": "dft", "known_error": "In our tests of r²SCAN on three strongly magnetic metals, the net moment's fall with pressure was within 12% of the measured one in two of them, but three times too small in YFe₂, and in 29 crystals whose d ln m/d ln V was 1 or more, another meta-GGA found no magnetic order in half, and typically differed by a factor of two in the rest."}, "notes": ["The values leave out spin–orbit coupling.", "The remaining notes are on the crystal's structure and ground state.", "r²SCAN can give a metal moments that are too large, or that the real one lacks, and can choose the wrong order."], "caution": "Some of these results are doubtful; see the notes after them.", "structure": {"cell": {"a": 5.28, "b": 5.276, "c": 10.556}, "sites": [["Ti", "2i", 0.2497, 0, 0], ["Ti", "2j", 0.2502, 0, 0.5], ["Ti", "2r", 0, 0.5, 0.1248], ["Ti", "2r", 0, 0.5, 0.3752], ["Ti", "4v", 0.5, 0.25, 0.2501], ["In", "1f", 0.5, 0.5, 0], ["In", "2q", 0, 0, 0.2504], ["Sn", "1h", 0.5, 0.5, 0.5]], "relaxed_in": "r²SCAN", "starting_structure": "a calculated one from the Alexandria database"}, "values": {"log_moment_slope_with_log_volume": null, "hydrostatic_bulk_modulus_GPa": null}, "ground_state": {"method": "r²SCAN", "program": "dft", "energy_above_hull_meV_per_atom": 14, "magnetic_order": "ferromagnetic", "kind_of_order_is_decided_in_this_method": false}, "notes_on_the_results": {"notes": ["Those differ slightly, which adds to the error of any difference between the runs, and can by itself fail a check.", "Under pressure the energy jumps in a strained cell, as it does where the electrons end in another state, so no slope is given.", "Its elastic constants didn't settle whether the structure is mechanically stable, and these results are for it with its symmetry kept.", "The remaining notes are on the crystal's structure and ground state.", "The magnetic order is undecided, since the lowest states are too close to rank with confidence."]}, "run_times": {"this_property": ["r²SCAN relaxation in a fixed cell (16 atoms, 294 k-points, spin-polarised, 5 steps): 6.8 min on 16 vCPUs (Intel Xeon).", "r²SCAN relaxation in a fixed cell (16 atoms, 294 k-points, spin-polarised, 4 steps): 24 min on 32 vCPUs (Intel Xeon).", "r²SCAN relaxation in a fixed cell, 2 runs (16 atoms, 294 k-points, spin-polarised): 98 s (3 steps) and 4.0 min (5 steps) on 16 vCPUs (Intel Xeon).", "Together these used 16 vCPU-hours."]}}